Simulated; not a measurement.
{"material": "amorphous Sb₄₀Se₃₆S₂₄", "family": "infrared chalcogenide glasses", "design": {"base": "Se", "second": "S", "second_percent": 24, "third": "Sb", "third_percent": 40, "fourth": null, "fourth_percent": 0}, "nominal_atomic_percent": {"S": 24.0, "Sb": 40.0, "Se": 36.0}, "method": "One cell of this glass, which learned potentials quenched from the melt and DFT then relaxed. One cell's values scatter about the glass's. The melts were cooled under a load, which was chosen to bring six trial glasses near their measured densities. So fast a quench leaves more disorder than a real glass has, and the composition may really crystallise or unmix. VASP then calculated the cells in r²SCAN+rVV10 at one k-point, without spin. A cell counts as relaxed if no force is over 0.15 eV/Å. A learned potential proposes how the ions follow a strain or a field, and directions in which it slides are pinned. That can leave one cell's modulus a fifth too high. The moduli are Voigt's averages, an upper bound. Neighbours are counted within 0.4 Å of the sum of their covalent radii but not across four-membered rings, and their means are over the atoms. The mean bond length averages each kind of bond's median. The formation energy is from the elements' crystals and molecules, whose runs had their own cutoff and k-meshes, with no correction. The electrons' responses are plain r²SCAN's. The spectrum is of independent electrons on a finer mesh, with the empty bands raised by HSE06's shift. Tauc's line is fitted where α is 100,000 to 400,000 per cm. The index is at 1550 nm, from that spectrum alone. The index leaves out the defects' absorption, below the Tauc gap or under 0.25 eV in r²SCAN. A nearly gapless cell's index can be a fifth from the others'.", "check_against_measurements": {"summary": "Against measurements on chalcogenide films and glasses, this method's mean error, and its root-mean-square error in a change, were: density 3% low and 4% (32 cases, and 1 with no value); Young's modulus 14% low and 20% (32 cases); index 7% high and 11% (18 cases); dielectric constant κ 4% high and 24% (8 cases, and 2 with no value); Tauc gap 22% low and 29% (27 cases). Over amorphous materials of all sorts, they were 1% high and 2% for 50 bond lengths, and 1% high and 13% for 53 coordination numbers. Between like materials the Tauc gap did no better than predicting no change. There were too few cases to judge dielectric constant κ. No formation energy or thermal conductivity was compared.", "properties": {"density": {"bar": "met", "least_change_taken_as_resolved": "10%"}, "Young's modulus": {"bar": "missed, with an error in a change of 20%, against a bar of 13% and 44% for predicting no change", "least_change_taken_as_resolved": "22%"}, "refractive index": {"bar": "missed, with an error in a change of 11%, against a bar of 3.5% and 22% for predicting no change", "least_change_taken_as_resolved": "13%"}, "mean bond length": {"bar": "missed, with an error in a change of 2.7% among films, against a bar of 2% and 22% for predicting no change", "least_change_taken_as_resolved": "4%"}, "mean coordination number": {"bar": "missed, with an error in a change of 13% (15% among films), against a bar of 10% and 69% for predicting no change", "least_change_taken_as_resolved": "17%"}}, "failed": {"Tauc gap, between like materials": "an error in a change of 29%, against a bar of 9% and 24% for predicting no change"}}, "atoms_in_the_cell": {"S": 24, "Sb": 40, "Se": 36}, "density_g_per_cm3": 4.735, "youngs_modulus_gpa": 17.989, "mean_coordination": 2.46, "mean_bond_length_angstrom": 2.597, "formation_energy_ev_per_atom": -0.199, "bulk_modulus_gpa": 16.305, "shear_modulus_gpa": 6.834, "failures": [], "structure_from_the_learned_potential": {"cubic_cell_side_angstrom": 14.257, "positions_angstrom": {"S": [[3.85, 4.796, 10.214], [11.727, 4.334, 3.036], [8.175, 4.514, 3.784], [11.249, 13.381, 1.261], [6.157, 3.61, 7.427], [10.22, 10.415, 0.12], [13.797, 2.035, 4.916], [12.365, 9.554, 11.67], [2.844, 6.678, 13.249], [6.666, 10.094, 13.615], [4.909, 8.418, 8.988], [14.125, 0.905, 10.61], [2.086, 1.331, 13.056], [5.467, 3.468, 1.912], [12.219, 9.667, 5.946], [8.044, 13.571, 7.082], [3.241, 9.535, 0.823], [6.102, 10.715, 2.585], [4.441, 12.497, 12.601], [3.176, 11.707, 9.237], [8.292, 1.659, 10.184], [9.652, 4.755, 13.223], [11.369, 7.397, 8.788], [10.077, 7.175, 4.791]], "Sb": [[12.359, 5.261, 0.834], [11.319, 1.349, 2.415], [1.068, 0.093, 4.662], [2.706, 13.398, 11.057], [13.177, 5.823, 8.489], [4.943, 5.812, 7.203], [9.016, 12.428, 1.193], [1.843, 4.428, 4.715], [13.76, 9.563, 8.06], [3.825, 9.843, 10.672], [12.318, 6.212, 4.525], [7.453, 8.966, 1.398], [12.328, 11.397, 13.323], [5.565, 0.235, 13.392], [2.118, 11.81, 1.021], [9.197, 13.188, 9.25], [3.677, 9.189, 3.232], [6.266, 3.05, 4.179], [13.996, 2.305, 7.333], [6.03, 3.288, 9.992], [12.935, 13.163, 9.809], [10.325, 2.576, 12.482], [9.586, 3.015, 8.67], [7.835, 0.725, 3.027], [10.345, 6.238, 10.889], [8.79, 5.479, 5.974], [10.759, 11.677, 6.18], [7.106, 4.991, 0.916], [7.297, 9.211, 8.743], [0.564, 8.094, 1.291], [14.015, 0.4, 13.047], [8.569, 10.51, 12.118], [1.307, 4.815, 12.879], [7.169, 11.813, 4.58], [3.684, 1.705, 7.174], [0.092, 10.608, 4.565], [2.628, 1.71, 1.252], [4.859, 6.251, 11.873], [0.386, 8.737, 12.263], [5.742, 12.866, 7.836]], "Se": [[11.312, 0.184, 8.167], [6.876, 7.241, 6.129], [1.61, 8.442, 10.001], [12.687, 2.611, 13.744], [0.333, 7.374, 6.967], [9.924, 0.699, 4.555], [4.168, 5.653, 4.722], [0.611, 0.238, 1.916], [1.468, 0.221, 7.532], [5.59, 7.166, 1.277], [1.008, 11.798, 12.298], [4.71, 1.017, 9.614], [8.388, 5.306, 9.422], [9.227, 10.332, 4.484], [5.812, 10.57, 6.438], [9.104, 2.213, 1.291], [6.668, 11.245, 10.283], [12.007, 4.432, 6.563], [8.079, 13.591, 13.263], [5.706, 4.115, 13.097], [13.104, 12.921, 4.628], [10.21, 10.782, 8.622], [14.016, 10.633, 1.468], [4.613, 14.149, 1.541], [8.23, 8.033, 11.173], [3.09, 2.199, 4.284], [11.182, 13.263, 11.72], [1.411, 10.794, 6.796], [1.644, 4.173, 7.334], [4.773, 14.069, 5.748], [13.541, 6.318, 12.154], [1.388, 7.822, 3.705], [0.742, 4.863, 1.204], [11.579, 3.557, 10.286], [12.253, 7.733, 1.837], [2.695, 11.624, 3.694]]}}, "structure_relaxed_by_dft": {"cubic_cell_side_angstrom": 14.382, "positions_angstrom": {"S": [[3.957, 4.884, 10.285], [11.311, 4.512, 2.997], [7.952, 4.969, 3.864], [11.503, 13.707, 1.172], [6.174, 3.723, 7.635], [10.296, 10.653, 0.332], [14.056, 2.091, 4.912], [12.481, 9.531, 11.954], [2.755, 6.641, 13.437], [6.657, 9.863, 13.572], [4.988, 8.63, 8.914], [14.159, 0.903, 10.752], [2.039, 1.296, 13.185], [5.482, 3.554, 1.966], [12.341, 9.831, 5.986], [8.119, 13.726, 7.125], [3.252, 9.661, 0.674], [6.359, 10.981, 2.313], [4.464, 12.559, 12.748], [3.163, 11.758, 9.379], [8.373, 1.642, 10.319], [9.686, 4.596, 13.489], [11.505, 7.34, 8.996], [10.22, 7.29, 5.21]], "Sb": [[12.309, 5.379, 0.885], [11.45, 1.523, 2.388], [1.139, 0.055, 4.611], [2.732, 13.442, 11.184], [13.298, 5.777, 8.518], [4.904, 5.868, 7.544], [9.292, 12.72, 1.247], [1.923, 4.338, 4.687], [13.888, 9.632, 8.038], [3.798, 9.829, 10.72], [12.315, 6.141, 4.633], [7.521, 9.0, 1.299], [12.461, 11.469, 13.491], [5.649, 0.162, 13.507], [2.096, 11.902, 0.842], [9.271, 13.306, 9.322], [3.759, 9.387, 3.078], [5.995, 3.557, 4.335], [14.228, 2.296, 7.353], [6.091, 3.228, 10.153], [12.987, 13.281, 9.897], [10.461, 2.531, 12.609], [9.674, 2.976, 8.792], [7.947, 0.92, 3.506], [10.388, 6.225, 10.994], [8.818, 5.512, 6.132], [10.905, 11.847, 6.23], [7.063, 5.131, 0.935], [7.43, 9.376, 8.768], [0.573, 8.106, 1.312], [14.083, 0.387, 13.157], [8.554, 10.597, 12.2], [1.184, 4.775, 13.108], [7.331, 11.963, 4.384], [3.769, 1.645, 7.269], [0.195, 10.675, 4.546], [2.71, 1.734, 1.218], [4.797, 6.344, 12.051], [0.433, 8.693, 12.406], [5.837, 12.9, 7.723]], "Se": [[11.412, 0.243, 8.269], [6.928, 7.273, 6.526], [1.621, 8.396, 10.077], [12.8, 2.625, 13.937], [0.174, 7.389, 6.912], [10.193, 0.733, 4.649], [4.291, 5.649, 4.829], [0.7, 0.284, 1.94], [1.546, 0.232, 7.588], [5.547, 7.274, 1.305], [1.04, 11.799, 12.428], [4.852, 0.896, 9.61], [8.455, 5.266, 9.523], [9.5, 10.629, 4.293], [5.987, 10.701, 6.2], [9.002, 1.982, 1.414], [6.813, 11.459, 10.374], [12.061, 4.348, 6.637], [8.114, 13.521, 13.343], [5.69, 4.23, 13.233], [13.334, 13.0, 4.65], [10.287, 10.914, 8.623], [14.175, 10.695, 1.406], [4.722, 14.303, 1.55], [8.287, 8.156, 11.026], [3.259, 2.181, 4.231], [11.246, 13.293, 11.799], [1.476, 10.804, 6.812], [1.733, 4.194, 7.304], [4.853, 14.202, 5.721], [13.617, 6.328, 12.305], [1.655, 7.867, 3.668], [0.576, 4.929, 1.305], [11.651, 3.62, 10.437], [12.406, 7.817, 1.961], [2.69, 11.749, 3.626]]}}, "run_times": ["melt and quench on a learned NEP in LAMMPS, and an anneal on PET-MAD-S 1.6, 6 runs (100 atoms): 1,071 to 1,383 s each on 4 vCPUs (AMD EPYC).", "r²SCAN+rVV10 relaxation in VASP, 6 runs (100 atoms): 610 to 1,688 s each on 16 vCPUs (AMD EPYC, Intel Xeon).", "r²SCAN response to a field in VASP, 4 runs (100 atoms): 2,133 to 2,936 s each on 16 vCPUs (AMD EPYC).", "r²SCAN+rVV10 force constants in VASP, 4 runs (100 atoms): 634 to 862 s each on 16 vCPUs (AMD EPYC).", "r²SCAN+rVV10 elastic constants in VASP, 6 runs (100 atoms): 749 to 1,389 s each on 16 vCPUs (AMD EPYC, Intel Xeon).", "HSE06 levels in VASP, 4 runs (100 atoms): 150 to 272 s each on 16 vCPUs (AMD EPYC, Intel Xeon).", "r²SCAN optical spectrum in VASP, 4 runs (100 atoms): 561 to 920 s each on 16 vCPUs (AMD EPYC)."]}